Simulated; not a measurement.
{"formula": "LaCu2In", "space_group": "Fm-3m", "property": "vacancy", "of": {"defect": "La vacancy", "charge": 0}, "method": {"name": "r²SCAN supercell, relaxed in a fixed cell", "program": "dft", "known_error": "In 25 pure metals the vacancy's energy was 0.3 eV from the measured one on average and up to 1.1 eV off; no alloy or metallic compound was checked, and of magnetic compounds only two oxides, whose O vacancies were 0.3 and 0.9 eV too high."}, "notes": ["It is in a supercell of 48 atoms that repeats every 9.7 Å.", "In the compound the chemical potential of La is at most its element's, and wherever it is lower, the vacancy costs less by as much.", "The remaining notes are on the crystal's structure and ground state.", "A real form can lie above another if it is made at high pressure or temperature. DFT can also misrank two forms, as r²SCAN puts rutile above anatase, and hcp Co above bcc."], "structure": {"cell": {"a": 6.852}, "sites": [["La", "4a", 0, 0, 0], ["Cu", "8c", 0.25, 0.25, 0.25], ["In", "4b", 0.5, 0.5, 0.5]], "relaxed_in": "r²SCAN", "starting_structure": "a measured one from the Crystallography Open Database"}, "values": {"formation_energy_with_its_atom_put_in_its_element_eV": 0.93, "the_same_with_no_atom_moved_eV": 4.33, "element_as": "double hcp La (space group P6_3/mmc)", "change_of_net_moment_muB": 0.0}, "ground_state": {"method": "r²SCAN", "program": "dft", "energy_above_hull_meV_per_atom": 68, "magnetic_order": "none"}, "notes_on_the_results": {"notes": ["Relaxing moves the nearest atoms: 8 Cu by 0.44 to 1.33 Å inwards; 6 In by 0.07 Å outwards on average. The distances that shorten by 0.4 Å or more, to under 3.6 Å, are 12 Cu–Cu from 3.43 to 2.51 Å and 6 Cu–Cu from 4.84 to 2.69 Å.", "One Cu lies 7.5 Å away, about as far as the supercell reaches, yet its bond to one La, which is 4.8 Å from the defect, goes from 2.97 to 3.08 Å. So the distortion may be that of the defect and its copies together, and a lone one's may differ. A learned potential (PET-OMat) gave DFT its first guess. It also pushed the atoms around this vacancy to look for other minima, and the lowest that it reached in that way led DFT to the form that counts. Such a search can miss a still lower one. Also relaxed: the same site from its first guess, 0.29 eV higher (its largest move is Cu's 0.82 Å and its shortest new contact is Cu–Cu at 2.47 Å). That comparison is only on the relaxation's coarser k-points.", "The remaining notes are on the crystal's structure and ground state.", "Another structure of this formula, one from Alexandria in space group Pmma, lies 32 meV per atom below the crystal."]}, "run_times": {"this_property": ["The learned potential PET-OMat, relaxations of a supercell with a vacancy (47 atoms, 1 defect position): 22 s on 16 vCPUs (Intel Xeon).", "r²SCAN relaxation in a fixed cell, 4 runs (18 k-points): from 25 s (47 atoms, 4 steps) to 49 s (47 atoms, 9 steps) on 16 vCPUs (AMD EPYC), summing to 2.8 min.", "r²SCAN single point, 8 runs (47 atoms): from 18 s (18 k-points) to 2.5 min (144 k-points) on 16 vCPUs (AMD EPYC), summing to 7.4 min.", "r²SCAN single point, 2 runs (4 atoms): 3 s (6×6×6 k-mesh) and 7 s (12×12×12 k-mesh) on 4 vCPUs (AMD EPYC).", "Together these used 2.8 vCPU-hours.", "Its runs, timed or not, include those on the perfect crystal, but not any shared ones behind its element's energy."]}}